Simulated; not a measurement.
{"formula": "Ba5In4Po4S7", "space_group": "Imm2", "property": "electric field gradients and quadrupole couplings", "method": {"name": "r²SCAN+rVV10", "program": "dft", "known_error": "In our tests on 74 crystals, 83 quadrupole couplings of various elements lay typically 10% from the measured ones, and within 25% four times in five, though small ones can be far off."}, "notes": ["The gradients are for atoms at rest. Vzz is the tensor's principal value of largest size. A coupling is the size of eQVzz/h, for the isotope's tabulated quadrupole moment Q (Stone, IAEA, INDC(NDS)-0833, 2021). A site's number counts its element's sites in the structure's order.", "Spin–orbit coupling is left out, which can move the gradients at and beside In and Po. In our tests it moved some heavy elements' by next to nothing, and Bi's in Bi₂Se₃ by over half.", "We haven't compared a gradient at Po1 and Po2 with measurement, so the known error doesn't cover it.", "The remaining notes are on the crystal's structure and ground state.", "Nearly all the compounds of Po from which the hull is built are copies of like elements' compounds, so a missing competing phase is likelier than usual.", "The ground state's two gaps alone don't show whether spin–orbit coupling has inverted the bands.", "Without spin–orbit coupling, the gap in r²SCAN+rVV10 of a compound of Pb, Bi or Po can be far wider than the real one, as it is in PbTe and Bi₂Te₃.", "With spin–orbit coupling a gap in r²SCAN+rVV10 is usually too narrow, unless the bands are inverted, so it needn't be nearer the real one than the gap without."], "values": {"sites": {"Ba1": {"Vzz_1e21_V_per_m2": -6.65, "asymmetry": 0.44, "isotope": "137Ba", "quadrupole_coupling_size_MHz": 38.0, "highest_NQR_line_MHz": 19.6}, "Ba2": {"Vzz_1e21_V_per_m2": -5.54, "asymmetry": 0.39, "isotope": "137Ba", "quadrupole_coupling_size_MHz": 31.6, "highest_NQR_line_MHz": 16.2}, "Ba3": {"Vzz_1e21_V_per_m2": 8.44, "asymmetry": 0.56, "isotope": "137Ba", "quadrupole_coupling_size_MHz": 48.2, "highest_NQR_line_MHz": 25.3}, "In1": {"Vzz_1e21_V_per_m2": 7.4, "asymmetry": 0.73, "Vzz_axis": "along a", "isotope": "115In", "quadrupole_coupling_size_MHz": 138, "highest_NQR_line_MHz": 22.0}, "In2": {"Vzz_1e21_V_per_m2": -5.27, "asymmetry": 0.07, "Vzz_axis": "towards a neighbouring S", "isotope": "115In", "quadrupole_coupling_size_MHz": 98.5, "highest_NQR_line_MHz": 16.4}, "Po1": {"Vzz_1e21_V_per_m2": -74.2, "asymmetry": 0.34}, "Po2": {"Vzz_1e21_V_per_m2": -82.8, "asymmetry": 0.28}, "S1": {"Vzz_1e21_V_per_m2": -9.52, "asymmetry": 0.57, "isotope": "33S", "quadrupole_coupling_size_MHz": 16.0, "highest_NQR_line_MHz": 8.41}, "S2": {"Vzz_1e21_V_per_m2": 9.71, "asymmetry": 0.24, "isotope": "33S", "quadrupole_coupling_size_MHz": 16.3, "highest_NQR_line_MHz": 8.23}, "S3": {"Vzz_1e21_V_per_m2": 8.17, "asymmetry": 0.32, "isotope": "33S", "quadrupole_coupling_size_MHz": 13.7, "highest_NQR_line_MHz": 6.97}, "S4": {"Vzz_1e21_V_per_m2": 10.0, "asymmetry": 0.09, "isotope": "33S", "quadrupole_coupling_size_MHz": 16.8, "highest_NQR_line_MHz": 8.42}}}, "structure": {"cell": {"a": 4.434, "b": 39.554, "c": 7.395}, "sites": [["Ba", "2a", 0, 0, 0], ["Ba", "4d", 0, 0.1128, 0.1624], ["Ba", "4d", 0, 0.1829, 0.6589], ["In", "4d", 0, 0.3034, 0.6371], ["In", "4d", 0, 0.4467, 0.0089], ["Po", "4d", 0, 0.089, 0.6638], ["Po", "4d", 0, 0.2408, 0.0616], ["S", "2b", 0, 0.5, 0.1844], ["S", "4d", 0, 0.3423, 0.8924], ["S", "4d", 0, 0.3488, 0.407], ["S", "4d", 0, 0.4479, 0.6755]], "relaxed_in": "r²SCAN+rVV10", "starting_structure": "a guess, made by putting other elements into another crystal's structure, with its cell estimated from like compounds, by learned potentials and a fit to DFT's volumes"}, "ground_state": {"method": "r²SCAN+rVV10", "program": "dft", "energy_above_hull_meV_per_atom": 13, "magnetic_order": "none"}, "notes_on_the_results": {"notes": ["By Löwdin's projections, In1's p orbital along the axis of Vzz holds 0.58 electrons, and the two across it 0.58 each on average; In2's p orbital along the axis of Vzz holds 0.56 electrons, and the two across it 0.56 each on average. These counts move charge from anions to cations, so they compare only between sites with like neighbours, and to about 0.03 electron. In our tests an imbalance of under 0.2 electron followed the gradient poorly."]}, "run_times": {"this_property": ["r²SCAN+rVV10 single point with electric field gradients (20 atoms, 80 k-points): 22 s on 16 vCPUs (AMD EPYC).", "r²SCAN+rVV10 single point (20 atoms, 80 k-points): 61 s on 16 vCPUs (Intel Xeon).", "Together these used 22 vCPU-minutes."]}}